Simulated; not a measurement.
{"formula": "TiW", "space_group": "I4/mmm", "property": "electric field gradients and quadrupole couplings", "method": {"name": "r²SCAN", "program": "dft", "known_error": "In our tests on 74 crystals, 83 quadrupole couplings of various elements lay typically 10% from the measured ones, and within 25% four times in five, though small ones can be far off."}, "notes": ["The gradients are for atoms at rest. Vzz is the tensor's principal value of largest size. A coupling is the size of eQVzz/h, for the isotope's tabulated quadrupole moment Q (Stone, IAEA, INDC(NDS)-0833, 2021). A site's number counts its element's sites in the structure's order.", "Spin–orbit coupling is left out, which can move the gradients at and beside W. In our tests it moved some heavy elements' by next to nothing, and Bi's in Bi₂Se₃ by over half.", "We haven't compared a gradient at W1 and W2 with measurement, so the known error doesn't cover it."], "caution": "Some of these results are doubtful; see the notes after them.", "structure": {"cell": {"a": 4.493, "c": 12.791}, "sites": [["Ti", "4d", 0, 0.5, 0.25], ["Ti", "4e", 0, 0, 0.1173], ["W", "4c", 0, 0.5, 0], ["W", "4e", 0, 0, 0.3785]], "relaxed_in": "r²SCAN", "starting_structure": "a calculated one from the Open Quantum Materials Database"}, "values": {"sites": {"Ti1": {"Vzz_1e21_V_per_m2": 0.22, "asymmetry": 0.0, "Vzz_axis": "along c", "isotope": "49Ti", "quadrupole_coupling_size_MHz": 1.29, "highest_NQR_line_MHz": 0.276}, "Ti2": {"Vzz_1e21_V_per_m2": 0.95, "asymmetry": 0.0, "Vzz_axis": "along c (towards a neighbouring Ti)", "isotope": "49Ti", "quadrupole_coupling_size_MHz": 5.66, "highest_NQR_line_MHz": 1.21}, "W1": {"Vzz_1e21_V_per_m2": 14.9, "asymmetry": 0.54}, "W2": {"Vzz_1e21_V_per_m2": -1.84, "asymmetry": 0.0}}}, "ground_state": {"method": "r²SCAN", "program": "dft", "energy_above_hull_meV_per_atom": 75, "magnetic_order": "none"}, "notes_on_the_results": {"notes": ["At Ti1, a coarser mesh of k-points changes the gradient by 5%.", "At W1 and W2, a coarser mesh of k-points may change the gradient by up to a quarter, or by 0.04 × 10²¹ V/m² where it is small.", "The remaining notes are on the crystal's structure and ground state.", "Another structure of this formula, one from OQMD in space group Cmmm, lies 30 meV per atom below the crystal."]}, "run_times": {"this_property": ["r²SCAN single point with electric field gradients (8 atoms, 3,087 k-points): 12 s on 16 vCPUs (AMD EPYC).", "r²SCAN single point with electric field gradients (8 atoms, 1,600 k-points): 21 s on 4 vCPUs (AMD EPYC).", "Together these used 4.6 vCPU-minutes."]}}